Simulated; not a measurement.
{"material": "amorphous Ga₀.₆Y₀.₄O₁.₅ on SiGe", "family": "amorphous insulators on silicon, germanium and other cubic channels", "design": {"channel": "SiGe", "host": "Ga", "guest": "Y", "share": 0.4, "nitrogen": 0}, "what": "one periodic stack of amorphous Ga₀.₆Y₀.₄O₁.₅ and SiGe(001), with two interfaces", "formula": "Ga31Y21Ge44O94Si44", "method": "A stack is periodic, with two abrupt interfaces on SiGe(001), and has no native oxide, interlayer, hydrogen or fixed charge. The insulator has just enough extra anions to take the electrons of the faces' cut bonds. The channel is an unstrained, ordered cell of eight atoms, and not a random alloy. The insulator was melted and quenched between the faces by the learned potential PET-MAD, with every mass set to 25 u, under restraints that keep the channel whole, its back bonds free of anions, the anions apart and the film unpolarised. Then r²SCAN relaxed it for up to about eight steps at one k-point, with the channel's inner planes held, and lined up the two sides by the potentials at their atoms. The insulator's edges are medians over 6 cells of the glass alone, which PET-MAD quenched and r²SCAN relaxed. They are from PBE0 with 1/ε∞ of exact exchange, in one snapshot of PET-MAD's zero-point and 300 K vibrations. The channel's edges are HSE06's at r²SCAN's lattice, with the valence edge raised as spin–orbit coupling raises r²SCAN's. The code is our DFT code, but for the channel's lattice and spin–orbit shift and the glass's ε∞, which are VASP's.", "check_against_measurements": {"summary": "This method failed its check, against internal photoemission from one group on 12 channels and photoemission from seven groups on silicon. Between channels, a change in the insulator's conduction edge over the channel's valence edge was 0.68 eV off (root mean square), where 0.5 was allowed and predicting no change gives 0.70. A change of insulator was 0.69 eV off for electrons, against 0.64, and 0.87 for holes, against 0.92. Without silica, both were about twice as far off as predicting no change. Against internal photoemission, the conduction edges of insulators other than silica lay 0.5 eV too low on silicon, on average, and 0.5 eV too high on germanium. Barriers for holes were 0.7 eV too high on average, and Al₂O₃'s and HfO₂'s on silicon 0.9 to 2.3 eV too high. Nine of the alloy channels weren't compared, SiGe among them. The channel's gap, which the barrier for electrons subtracts, is unchecked, as are the density, the permittivity and the bonds.", "properties": {}}, "caveats": ["The potential feels no long-range field, and it sets where the ions near the interface end up, and so the interface's dipole. Melting eight pairs again in r²SCAN moved their mean barriers by up to 0.7 eV, and the standard errors leave that out.", "A stack has a gap if r²SCAN gives it over 0.3 eV at its one k-point. The others are averaged in, and the mean is unsound if they are the majority.", "By our own rule, a cell is partly crystallised if its cations' strongest Bragg peak is over half a perfect crystal's. Glassy ones have 0.15 to 0.4 of it, and some lie between.", "The hybrid's gaps of these glasses can miss those of real films by about 2 eV either way. Silica's is 9.9 eV against a measured 8.9 (Afanas'ev and Stesmans, 2000)."], "this_stack": {"electron_barrier_ev": 1.87, "hole_barrier_ev": 2.558, "r2scan_gap_at_one_k_point_ev": 0.658}, "mean_of_all_stacks": {"electron_barrier_ev": 0.778, "hole_barrier_ev": 3.65, "percent_with_a_gap": 100.0}, "partly_crystallised": false, "strongest_bragg_peak_of_the_cations": 0.138, "mean_atom_of_the_channel_faces": {"bonds_to_insulator_anions": 2.0, "bonds_to_insulator_cations": 0.125, "bonds_along_the_face": 0.0, "share_with_under_four_bonds": 0.0}, "largest_force_left_ev_angstrom": 0.114, "quench_ps": 13.8, "structure_from_learned_potential": {"lattice_angstrom": [[11.106, 0.0, 0.0], [0.0, 11.106, 0.0], [0.0, 0.0, 33.128]], "sites_fractional": [["Si", 0.9764, 0.9752, 0.4196], ["Ge", 0.254, 0.2805, 0.4338], ["Si", 0.9751, 0.483, 0.416], ["Ge", 0.2631, 0.7677, 0.4203], ["Si", 0.4692, 0.9848, 0.423], ["Ge", 0.7574, 0.2831, 0.4149], ["Si", 0.4746, 0.4873, 0.4249], ["Ge", 0.7426, 0.7643, 0.4182], ["Si", 0.1211, 0.3716, 0.3789], ["Ge", 0.3726, 0.1359, 0.3813], ["Si", 0.1217, 0.8773, 0.3781], ["Ge", 0.3743, 0.6221, 0.3782], ["Si", 0.6082, 0.3869, 0.3762], ["Ge", 0.8757, 0.1253, 0.3791], ["Si", 0.6053, 0.8814, 0.377], ["Ge", 0.8699, 0.625, 0.3763], ["Si", 0.0031, 0.2462, 0.3364], ["Ge", 0.2494, 0.0062, 0.3373], ["Si", 0.0025, 0.7493, 0.3362], ["Ge", 0.244, 0.499, 0.3365], ["Si", 0.5009, 0.2475, 0.3359], ["Ge", 0.7436, 0.0011, 0.3366], ["Si", 0.4992, 0.746, 0.3356], ["Ge", 0.742, 0.5019, 0.3347], ["Si", 0.1223, 0.125, 0.2933], ["Ge", 0.3778, 0.375, 0.2933], ["Si", 0.1223, 0.625, 0.2933], ["Ge", 0.3778, 0.875, 0.2933], ["Si", 0.6223, 0.125, 0.2933], ["Ge", 0.8778, 0.375, 0.2933], ["Si", 0.6223, 0.625, 0.2933], ["Ge", 0.8778, 0.875, 0.2933], ["Si", 0.0027, 0.0, 0.2514], ["Ge", 0.2472, 0.25, 0.2514], ["Si", 0.0027, 0.5, 0.2514], ["Ge", 0.2472, 0.75, 0.2514], ["Si", 0.5027, 0.0, 0.2514], ["Ge", 0.7472, 0.25, 0.2514], ["Si", 0.5027, 0.5, 0.2514], ["Ge", 0.7472, 0.75, 0.2514], ["Si", 0.1223, 0.375, 0.2095], ["Ge", 0.3778, 0.125, 0.2095], ["Si", 0.1223, 0.875, 0.2095], ["Ge", 0.3778, 0.625, 0.2095], ["Si", 0.6223, 0.375, 0.2095], ["Ge", 0.8778, 0.125, 0.2095], ["Si", 0.6223, 0.875, 0.2095], ["Ge", 0.8778, 0.625, 0.2095], ["Si", 0.0027, 0.25, 0.1676], ["Ge", 0.2472, 0.0, 0.1676], ["Si", 0.0027, 0.75, 0.1676], ["Ge", 0.2472, 0.5, 0.1676], ["Si", 0.5027, 0.25, 0.1676], ["Ge", 0.7472, 0.0, 0.1676], ["Si", 0.5027, 0.75, 0.1676], ["Ge", 0.7472, 0.5, 0.1676], ["Si", 0.1223, 0.125, 0.1257], ["Ge", 0.3778, 0.375, 0.1257], ["Si", 0.1223, 0.625, 0.1257], ["Ge", 0.3778, 0.875, 0.1257], ["Si", 0.6223, 0.125, 0.1257], ["Ge", 0.8778, 0.375, 0.1257], ["Si", 0.6223, 0.625, 0.1257], ["Ge", 0.8778, 0.875, 0.1257], ["Si", 0.9967, 0.005, 0.0856], ["Ge", 0.2478, 0.2519, 0.0805], ["Si", 0.0044, 0.4984, 0.0814], ["Ge", 0.2465, 0.7532, 0.0854], ["Si", 0.5017, 0.9987, 0.082], ["Ge", 0.7528, 0.2466, 0.0841], ["Si", 0.5022, 0.4997, 0.0853], ["Ge", 0.7524, 0.7483, 0.0822], ["Si", 0.121, 0.3769, 0.0357], ["Ge", 0.3804, 0.1256, 0.0381], ["Si", 0.1145, 0.8795, 0.0469], ["Ge", 0.3835, 0.633, 0.0458], ["Si", 0.6253, 0.3735, 0.0457], ["Ge", 0.8848, 0.1271, 0.0402], ["Si", 0.6274, 0.8742, 0.0404], ["Ge", 0.8879, 0.6285, 0.0381], ["Si", 0.0149, 0.2317, 0.9941], ["Ge", 0.2184, 0.0127, 0.002], ["Si", 0.0267, 0.7504, 0.9995], ["Ge", 0.2417, 0.5368, 0.0004], ["Si", 0.5318, 0.2366, 0.002], ["Ge", 0.7379, 0.0184, 0.9979], ["Si", 0.5246, 0.7294, 0.002], ["Ge", 0.7359, 0.5091, 0.002], ["O", 0.7145, 0.2071, 0.8246], ["Ga", 0.233, 0.6785, 0.4866], ["Y", 0.1379, 0.2068, 0.5957], ["Y", 0.6279, 0.0625, 0.5841], ["O", 0.6625, 0.7743, 0.8209], ["O", 0.2602, 0.2243, 0.7954], ["O", 0.2887, 0.5548, 0.6544], ["Ga", 0.5277, 0.8164, 0.609], ["Ga", 0.8789, 0.1759, 0.536], ["O", 0.9697, 0.3767, 0.7744], ["O", 0.4045, 0.3892, 0.893], ["O", 0.1586, 0.9556, 0.8524], ["O", 0.5349, 0.5757, 0.4562], ["O", 0.6217, 0.5375, 0.5441], ["Ga", 0.8964, 0.9027, 0.9215], ["Y", 0.1238, 0.507, 0.774], ["Ga", 0.18, 0.1712, 0.5054], ["O", 0.8269, 0.5642, 0.8335], ["O", 0.9725, 0.8228, 0.9622], ["Ga", 0.3303, 0.3376, 0.761], ["Y", 0.3263, 0.0393, 0.7704], ["O", 0.3816, 0.4256, 0.5725], ["Ga", 0.1004, 0.7777, 0.7603], ["O", 0.2077, 0.2821, 0.6527], ["O", 0.0399, 0.4942, 0.6691], ["O", 0.436, 0.7186, 0.8012], ["Y", 0.2845, 0.7519, 0.9336], ["O", 0.6799, 0.2668, 0.4602], ["Ga", 0.4492, 0.2428, 0.9113], ["Ga", 0.0139, 0.0023, 0.8317], ["O", 0.0647, 0.6406, 0.6061], ["Y", 0.5267, 0.5044, 0.9307], ["Y", 0.4925, 0.9761, 0.6836], ["Ga", 0.6395, 0.0701, 0.8115], ["O", 0.8368, 0.3404, 0.8763], ["Y", 0.2592, 0.6278, 0.5785], ["Ga", 0.7947, 0.8547, 0.6536], ["O", 0.7744, 0.9904, 0.9462], ["O", 0.9534, 0.029, 0.8883], ["O", 0.0308, 0.5485, 0.4543], ["O", 0.5895, 0.1657, 0.9009], ["O", 0.8214, 0.2149, 0.7431], ["O", 0.5921, 0.6028, 0.8851], ["O", 0.365, 0.8471, 0.8847], ["Ga", 0.6109, 0.6595, 0.701], ["O", 0.8112, 0.9477, 0.7007], ["O", 0.0149, 0.1582, 0.8107], ["Ga", 0.4234, 0.2635, 0.5691], ["O", 0.2655, 0.136, 0.4596], ["O", 0.6198, 0.1326, 0.6898], ["O", 0.2815, 0.1887, 0.5519], ["Y", 0.0631, 0.7006, 0.6745], ["O", 0.7886, 0.1824, 0.5836], ["Y", 0.7763, 0.1589, 0.8883], ["Ga", 0.8207, 0.8559, 0.7488], ["O", 0.0429, 0.1433, 0.5381], ["Ga", 0.3479, 0.6804, 0.6877], ["O", 0.3627, 0.6897, 0.519], ["Y", 0.5515, 0.3137, 0.6764], ["Y", 0.9921, 0.6223, 0.863], ["O", 0.8405, 0.4727, 0.6088], ["O", 0.7018, 0.9855, 0.8596], ["Ga", 0.5558, 0.8149, 0.7768], ["O", 0.1143, 0.4381, 0.837], ["O", 0.747, 0.4565, 0.9514], ["O", 0.8683, 0.873, 0.4254], ["Ga", 0.0211, 0.7957, 0.5866], ["O", 0.8747, 0.7847, 0.8832], ["O", 0.1165, 0.1314, 0.9787], ["O", 0.1775, 0.6569, 0.7286], ["O", 0.1419, 0.6048, 0.5246], ["O", 0.6799, 0.755, 0.7418], ["O", 0.4589, 0.3149, 0.7306], ["Y", 0.5017, 0.9832, 0.8851], ["O", 0.1999, 0.3833, 0.7287], ["O", 0.1591, 0.3233, 0.4796], ["O", 0.9268, 0.8223, 0.5451], ["O", 0.6091, 0.5068, 0.7976], ["O", 0.3786, 0.3863, 0.4413], ["O", 0.8704, 0.3381, 0.5227], ["Ga", 0.4613, 0.5641, 0.7795], ["O", 0.7404, 0.6927, 0.6591], ["O", 0.1603, 0.2501, 0.8847], ["O", 0.0172, 0.5044, 0.9171], ["O", 0.5615, 0.2137, 0.5369], ["Ga", 0.1324, 0.2693, 0.8302], ["O", 0.4998, 0.7605, 0.6691], ["O", 0.5029, 0.2049, 0.6143], ["O", 0.629, 0.1351, 0.989], ["Y", 0.5573, 0.699, 0.5122], ["O", 0.0786, 0.3916, 0.5785], ["Y", 0.0381, 0.4428, 0.5111], ["O", 0.7613, 0.0698, 0.5129], ["O", 0.4592, 0.6133, 0.7252], ["Ga", 0.1943, 0.1409, 0.6848], ["O", 0.6083, 0.4399, 0.6206], ["Ga", 0.6656, 0.611, 0.8373], ["Ga", 0.2527, 0.9123, 0.626], ["Ga", 0.9829, 0.2214, 0.7543], ["Ga", 0.7894, 0.8559, 0.8417], ["O", 0.484, 0.3135, 0.9641], ["Ga", 0.003, 0.4876, 0.6148], ["Y", 0.2656, 0.7805, 0.8333], ["O", 0.4802, 0.0313, 0.8207], ["O", 0.3254, 0.4798, 0.791], ["Y", 0.1733, 0.0679, 0.9069], ["O", 0.2225, 0.9301, 0.9567], ["O", 0.5464, 0.0289, 0.4612], ["O", 0.2052, 0.8911, 0.7763], ["O", 0.9593, 0.7733, 0.7311], ["O", 0.7123, 0.7662, 0.4711], ["O", 0.9498, 0.8351, 0.6363], ["O", 0.876, 0.3836, 0.4304], ["Ga", 0.8887, 0.4069, 0.9234], ["O", 0.4627, 0.7752, 0.9617], ["O", 0.1435, 0.6677, 0.9858], ["Y", 0.2115, 0.4485, 0.8954], ["O", 0.4529, 0.6721, 0.5942], ["Y", 0.7213, 0.3719, 0.563], ["O", 0.2393, 0.8005, 0.6681], ["O", 0.3158, 0.5408, 0.9521], ["O", 0.6645, 0.4936, 0.6946], ["O", 0.0022, 0.0075, 0.4657], ["O", 0.9343, 0.2758, 0.9568], ["O", 0.1863, 0.8283, 0.5835], ["Y", 0.7915, 0.3788, 0.807], ["Ga", 0.1966, 0.4319, 0.6765], ["O", 0.3626, 0.1046, 0.9118], ["O", 0.0911, 0.685, 0.8075], ["O", 0.591, 0.8627, 0.5577], ["O", 0.3792, 0.8759, 0.4359], ["O", 0.1659, 0.0502, 0.6369], ["O", 0.6559, 0.9246, 0.6336], ["O", 0.4156, 0.9419, 0.6202], ["Y", 0.8501, 0.8988, 0.4961], ["Ga", 0.7352, 0.5293, 0.6462], ["Ga", 0.7428, 0.0886, 0.7226], ["O", 0.0823, 0.1325, 0.724], ["Ga", 0.5101, 0.5211, 0.5852], ["O", 0.4687, 0.9176, 0.7456], ["O", 0.1964, 0.6553, 0.8829], ["O", 0.6097, 0.6125, 0.989], ["Ga", 0.6224, 0.1457, 0.4897], ["O", 0.335, 0.0815, 0.7052], ["O", 0.7016, 0.987, 0.7679], ["O", 0.9063, 0.8989, 0.8036]]}, "structure_after_r2scan": {"lattice_angstrom": [[11.106, 0.0, 0.0], [0.0, 11.106, 0.0], [0.0, 0.0, 33.128]], "sites_fractional": [["Si", 0.9793, 0.9728, 0.4191], ["Ge", 0.2437, 0.2979, 0.4355], ["Si", 0.9767, 0.4809, 0.4168], ["Ge", 0.2629, 0.7647, 0.4216], ["Si", 0.4755, 0.9757, 0.4239], ["Ge", 0.7609, 0.2805, 0.4148], ["Si", 0.4781, 0.4872, 0.4231], ["Ge", 0.7466, 0.7631, 0.4181], ["Si", 0.1231, 0.3738, 0.3771], ["Ge", 0.3862, 0.1164, 0.3775], ["Si", 0.1226, 0.873, 0.3788], ["Ge", 0.3749, 0.6228, 0.3789], ["Si", 0.6133, 0.3847, 0.3771], ["Ge", 0.8778, 0.1242, 0.3799], ["Si", 0.6088, 0.8783, 0.3759], ["Ge", 0.8711, 0.6232, 0.3763], ["Si", 0.0024, 0.2452, 0.3364], ["Ge", 0.2454, 0.0007, 0.3367], ["Si", 0.0024, 0.7488, 0.336], ["Ge", 0.2469, 0.5013, 0.3357], ["Si", 0.5031, 0.2507, 0.336], ["Ge", 0.7457, 0.0019, 0.3364], ["Si", 0.4973, 0.7453, 0.3354], ["Ge", 0.7421, 0.5007, 0.3344], ["Si", 0.1223, 0.125, 0.2933], ["Ge", 0.3778, 0.375, 0.2933], ["Si", 0.1223, 0.625, 0.2933], ["Ge", 0.3778, 0.875, 0.2933], ["Si", 0.6223, 0.125, 0.2933], ["Ge", 0.8778, 0.375, 0.2933], ["Si", 0.6223, 0.625, 0.2933], ["Ge", 0.8778, 0.875, 0.2933], ["Si", 0.0027, 0.0, 0.2514], ["Ge", 0.2472, 0.25, 0.2514], ["Si", 0.0027, 0.5, 0.2514], ["Ge", 0.2472, 0.75, 0.2514], ["Si", 0.5027, 0.0, 0.2514], ["Ge", 0.7472, 0.25, 0.2514], ["Si", 0.5027, 0.5, 0.2514], ["Ge", 0.7472, 0.75, 0.2514], ["Si", 0.1223, 0.375, 0.2095], ["Ge", 0.3778, 0.125, 0.2095], ["Si", 0.1223, 0.875, 0.2095], ["Ge", 0.3778, 0.625, 0.2095], ["Si", 0.6223, 0.375, 0.2095], ["Ge", 0.8778, 0.125, 0.2095], ["Si", 0.6223, 0.875, 0.2095], ["Ge", 0.8778, 0.625, 0.2095], ["Si", 0.0027, 0.25, 0.1676], ["Ge", 0.2472, 0.0, 0.1676], ["Si", 0.0027, 0.75, 0.1676], ["Ge", 0.2472, 0.5, 0.1676], ["Si", 0.5027, 0.25, 0.1676], ["Ge", 0.7472, 0.0, 0.1676], ["Si", 0.5027, 0.75, 0.1676], ["Ge", 0.7472, 0.5, 0.1676], ["Si", 0.1223, 0.125, 0.1257], ["Ge", 0.3778, 0.375, 0.1257], ["Si", 0.1223, 0.625, 0.1257], ["Ge", 0.3778, 0.875, 0.1257], ["Si", 0.6223, 0.125, 0.1257], ["Ge", 0.8778, 0.375, 0.1257], ["Si", 0.6223, 0.625, 0.1257], ["Ge", 0.8778, 0.875, 0.1257], ["Si", 0.9975, 0.0037, 0.0856], ["Ge", 0.2484, 0.2515, 0.0809], ["Si", 0.0042, 0.499, 0.0815], ["Ge", 0.2479, 0.752, 0.0857], ["Si", 0.5018, 0.9985, 0.0819], ["Ge", 0.7538, 0.2451, 0.0844], ["Si", 0.5036, 0.4978, 0.0854], ["Ge", 0.7521, 0.7485, 0.0822], ["Si", 0.1223, 0.3766, 0.036], ["Ge", 0.382, 0.1273, 0.038], ["Si", 0.1171, 0.8786, 0.0472], ["Ge", 0.3846, 0.631, 0.046], ["Si", 0.627, 0.3712, 0.0457], ["Ge", 0.8856, 0.1259, 0.0398], ["Si", 0.6266, 0.873, 0.0396], ["Ge", 0.8889, 0.6297, 0.0378], ["Si", 0.0188, 0.2301, 0.9945], ["Ge", 0.2222, 0.0117, 0.0031], ["Si", 0.0302, 0.7509, 0.9996], ["Ge", 0.2428, 0.5357, 0.0008], ["Si", 0.5348, 0.2358, 0.0014], ["Ge", 0.7388, 0.0163, 0.9979], ["Si", 0.5272, 0.7226, 0.002], ["Ge", 0.741, 0.504, 0.0027], ["O", 0.7295, 0.2014, 0.821], ["Ga", 0.2381, 0.6771, 0.4887], ["Y", 0.1486, 0.1993, 0.5941], ["Y", 0.6306, 0.0485, 0.5849], ["O", 0.6724, 0.7675, 0.8197], ["O", 0.2706, 0.2191, 0.7968], ["O", 0.2899, 0.5521, 0.6541], ["Ga", 0.5375, 0.8017, 0.6085], ["Ga", 0.8869, 0.1669, 0.5354], ["O", 0.9839, 0.3632, 0.7738], ["O", 0.4103, 0.3912, 0.8926], ["O", 0.1594, 0.9394, 0.8566], ["O", 0.5393, 0.571, 0.4557], ["O", 0.6307, 0.5241, 0.5443], ["Ga", 0.8991, 0.9009, 0.9214], ["Y", 0.1349, 0.4996, 0.774], ["Ga", 0.1863, 0.1678, 0.5035], ["O", 0.8397, 0.5615, 0.8323], ["O", 0.9819, 0.8231, 0.9612], ["Ga", 0.3425, 0.3309, 0.7624], ["Y", 0.3314, 0.039, 0.7661], ["O", 0.3892, 0.4143, 0.5724], ["Ga", 0.1143, 0.7722, 0.7601], ["O", 0.2154, 0.2749, 0.6516], ["O", 0.0478, 0.4847, 0.6702], ["O", 0.4455, 0.7114, 0.8011], ["Y", 0.2879, 0.7511, 0.9333], ["O", 0.6802, 0.2628, 0.4594], ["Ga", 0.4554, 0.2435, 0.9098], ["Ga", 0.022, 0.9926, 0.8324], ["O", 0.0713, 0.6276, 0.6058], ["Y", 0.5296, 0.5076, 0.9309], ["Y", 0.5081, 0.9589, 0.6833], ["Ga", 0.6486, 0.0667, 0.808], ["O", 0.8426, 0.3373, 0.8759], ["Y", 0.2677, 0.614, 0.5795], ["Ga", 0.8048, 0.8359, 0.6524], ["O", 0.777, 0.9874, 0.9464], ["O", 0.9556, 0.0267, 0.8881], ["O", 0.0347, 0.5443, 0.455], ["O", 0.5951, 0.1661, 0.8984], ["O", 0.8528, 0.1948, 0.7343], ["O", 0.6065, 0.5954, 0.885], ["O", 0.376, 0.8428, 0.8845], ["Ga", 0.6175, 0.6453, 0.7007], ["O", 0.8227, 0.9282, 0.6992], ["O", 0.028, 0.1471, 0.8107], ["Ga", 0.432, 0.2529, 0.5678], ["O", 0.2627, 0.1467, 0.4539], ["O", 0.6343, 0.1185, 0.6874], ["O", 0.2901, 0.1803, 0.5488], ["Y", 0.0761, 0.6916, 0.674], ["O", 0.794, 0.1662, 0.5825], ["Y", 0.782, 0.1558, 0.8861], ["Ga", 0.8306, 0.8408, 0.7482], ["O", 0.0518, 0.1377, 0.5366], ["Ga", 0.3524, 0.6729, 0.6898], ["O", 0.3708, 0.6772, 0.5195], ["Y", 0.5575, 0.2958, 0.677], ["Y", 0.0011, 0.6242, 0.8629], ["O", 0.8485, 0.4549, 0.6097], ["O", 0.7057, 0.983, 0.8574], ["Ga", 0.5642, 0.8063, 0.776], ["O", 0.1219, 0.4326, 0.8366], ["O", 0.7536, 0.4548, 0.9519], ["O", 0.8693, 0.8726, 0.4246], ["Ga", 0.032, 0.783, 0.586], ["O", 0.8789, 0.7826, 0.8831], ["O", 0.121, 0.1295, 0.9796], ["O", 0.1958, 0.6531, 0.7284], ["O", 0.1459, 0.6022, 0.5258], ["O", 0.6875, 0.7439, 0.7409], ["O", 0.468, 0.291, 0.7322], ["Y", 0.5047, 0.9863, 0.8815], ["O", 0.2164, 0.3802, 0.7286], ["O", 0.1614, 0.328, 0.4822], ["O", 0.9373, 0.8114, 0.5446], ["O", 0.6204, 0.5005, 0.7976], ["O", 0.3794, 0.3858, 0.4388], ["O", 0.8752, 0.3299, 0.5236], ["Ga", 0.4718, 0.5568, 0.7802], ["O", 0.7494, 0.6757, 0.6588], ["O", 0.1643, 0.2468, 0.8853], ["O", 0.0208, 0.5037, 0.916], ["O", 0.5707, 0.2036, 0.5365], ["Ga", 0.141, 0.2636, 0.8305], ["O", 0.508, 0.7472, 0.669], ["O", 0.5093, 0.1929, 0.6132], ["O", 0.6307, 0.1332, 0.9884], ["Y", 0.5657, 0.6867, 0.5127], ["O", 0.0879, 0.3842, 0.5786], ["Y", 0.0361, 0.4445, 0.5133], ["O", 0.7735, 0.0629, 0.5097], ["O", 0.4669, 0.6003, 0.7254], ["Ga", 0.2112, 0.1311, 0.6823], ["O", 0.6152, 0.4247, 0.6209], ["Ga", 0.6775, 0.6053, 0.8369], ["Ga", 0.2655, 0.9033, 0.6255], ["Ga", 0.0041, 0.2067, 0.7541], ["Ga", 0.7952, 0.8531, 0.8411], ["O", 0.489, 0.312, 0.963], ["Ga", 0.01, 0.4756, 0.616], ["Y", 0.2764, 0.7756, 0.8333], ["O", 0.4878, 0.0321, 0.8171], ["O", 0.3365, 0.4725, 0.792], ["Y", 0.1775, 0.0657, 0.9077], ["O", 0.2348, 0.9313, 0.9576], ["O", 0.549, 0.0241, 0.4619], ["O", 0.2131, 0.8894, 0.7779], ["O", 0.9724, 0.7608, 0.7314], ["O", 0.7195, 0.7595, 0.4708], ["O", 0.9607, 0.8218, 0.6357], ["O", 0.8807, 0.3791, 0.4309], ["Ga", 0.8938, 0.4046, 0.9231], ["O", 0.4683, 0.7542, 0.9596], ["O", 0.146, 0.6667, 0.9863], ["Y", 0.2162, 0.4456, 0.8954], ["O", 0.4621, 0.6587, 0.5941], ["Y", 0.7259, 0.3557, 0.5643], ["O", 0.2493, 0.7971, 0.6687], ["O", 0.3139, 0.5357, 0.9525], ["O", 0.6689, 0.4784, 0.695], ["O", 0.0105, 0.9999, 0.4652], ["O", 0.9419, 0.2737, 0.9564], ["O", 0.1974, 0.8149, 0.5841], ["Y", 0.8077, 0.3762, 0.8076], ["Ga", 0.2055, 0.4239, 0.6764], ["O", 0.3672, 0.1053, 0.9094], ["O", 0.104, 0.6778, 0.8067], ["O", 0.5984, 0.8497, 0.5569], ["O", 0.379, 0.874, 0.4363], ["O", 0.1779, 0.0428, 0.6345], ["O", 0.6672, 0.9075, 0.6325], ["O", 0.429, 0.9306, 0.619], ["Y", 0.8599, 0.8897, 0.496], ["Ga", 0.7432, 0.512, 0.6471], ["Ga", 0.7604, 0.0734, 0.7191], ["O", 0.1235, 0.1237, 0.7285], ["Ga", 0.5191, 0.5083, 0.5854], ["O", 0.4746, 0.9072, 0.7451], ["O", 0.2046, 0.6513, 0.8827], ["O", 0.6146, 0.6065, 0.991], ["Ga", 0.6327, 0.1387, 0.4893], ["O", 0.3536, 0.0693, 0.7001], ["O", 0.7132, 0.9796, 0.7656], ["O", 0.9149, 0.891, 0.8034]]}, "definitions": "The barrier for holes is the channel's valence edge less the insulator's, and that for electrons is the insulator's conduction edge less the channel's. By our own rule, the glass's valence edge passes over one filled level for every 20 anions, which in oxides usually puts it 0.2 to 0.7 eV under the highest, and with nitrogen can put it further. Its conduction edge passes over up to as many empty levels that are spread over fewer than ten atoms.", "run_times": ["r²SCAN and HSE06 on the channel's crystal in our DFT code (8 atoms): 40 s on 16 vCPUs (AMD EPYC).", "melt, quench and vibrations of the glass with PET-MAD, 6 runs (110 atoms): 1,584 to 2,793 s each on 4 vCPUs (AMD EPYC).", "r²SCAN relaxation of the glass in our DFT code, 6 runs (110 atoms): 148 to 642 s each on 16 vCPUs (AMD EPYC).", "levels of the glass in our DFT code, once with HSE06 and twice with dielectric-dependent PBE0, 6 runs (110 atoms): 291 to 576 s each on 16 vCPUs (AMD EPYC).", "melt and quench of the insulator on the channel with PET-MAD, 10 runs (234 atoms): 599 to 1,434 s each on 16 vCPUs (AMD EPYC, Intel Xeon).", "r²SCAN relaxation of the stack in our DFT code, 10 runs (234 atoms): 164 to 559 s each on 16 vCPUs (AMD EPYC, Intel Xeon)."]}